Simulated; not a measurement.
{"material": "amorphous Al₀.₈Si₀.₂O₀.₉₇N₀.₄₂ on Si", "family": "amorphous insulators on silicon, germanium and other cubic channels", "design": {"channel": "Si", "host": "Al", "guest": "Si", "share": 0.2, "nitrogen": 0.3}, "what": "one periodic stack of amorphous Al₀.₈Si₀.₂O₀.₉₇N₀.₄₂ and Si(001), with two interfaces", "formula": "Al48N30O67Si100", "method": "A stack is periodic, with two abrupt interfaces on Si(001), and has no native oxide, interlayer, hydrogen or fixed charge. The insulator has just enough extra anions to take the electrons of the faces' cut bonds. The insulator was melted and quenched between the faces by the learned potential PET-MAD, with every mass set to 25 u, under restraints that keep the channel whole, its back bonds free of anions, the anions apart and the film unpolarised. Then r²SCAN relaxed it for up to about eight steps at one k-point, with the channel's inner planes held, and lined up the two sides by the potentials at their atoms. The insulator's edges are medians over 6 cells of the glass alone, which PET-MAD quenched and r²SCAN relaxed. They are from PBE0 with 1/ε∞ of exact exchange, in one snapshot of PET-MAD's zero-point and 300 K vibrations. The channel's edges are HSE06's at r²SCAN's lattice, with the valence edge raised as spin–orbit coupling raises r²SCAN's. The code is our DFT code, but for the channel's lattice and spin–orbit shift and the glass's ε∞, which are VASP's.", "check_against_measurements": {"summary": "This method failed its check, against internal photoemission from one group on 12 channels and photoemission from seven groups on silicon. Between channels, a change in the insulator's conduction edge over the channel's valence edge was 0.68 eV off (root mean square), where 0.5 was allowed and predicting no change gives 0.70. A change of insulator was 0.69 eV off for electrons, against 0.64, and 0.87 for holes, against 0.92. Without silica, both were about twice as far off as predicting no change. Against internal photoemission, the conduction edges of insulators other than silica lay 0.5 eV too low on silicon, on average, and 0.5 eV too high on germanium. Barriers for holes were 0.7 eV too high on average, and Al₂O₃'s and HfO₂'s on silicon 0.9 to 2.3 eV too high. Nine of the alloy channels weren't compared, SiGe among them. The channel's gap, which the barrier for electrons subtracts, is unchecked, as are the density, the permittivity and the bonds.", "properties": {}}, "caveats": ["The potential feels no long-range field, and it sets where the ions near the interface end up, and so the interface's dipole. Melting eight pairs again in r²SCAN moved their mean barriers by up to 0.7 eV, and the standard errors leave that out.", "A stack has a gap if r²SCAN gives it over 0.3 eV at its one k-point. The others are averaged in, and the mean is unsound if they are the majority.", "By our own rule, a cell is partly crystallised if its cations' strongest Bragg peak is over half a perfect crystal's. Glassy ones have 0.15 to 0.4 of it, and some lie between.", "The hybrid's gaps of these glasses can miss those of real films by about 2 eV either way. Silica's is 9.9 eV against a measured 8.9 (Afanas'ev and Stesmans, 2000)."], "why_null": "On silicon, melts by this potential put the conduction edges of Al₂O₃, AlN and ZrO₂ 0.9 to 1.7 eV below those from internal photoemission, so such melts' barriers are left null where the cations are mostly Al or mostly Zr.", "against_photoemission": "This very pair wasn't compared. In the check's Al₂O₃ on Si, the insulator's conduction edge over the channel's valence edge is 1.37 eV below the median of 4 series of measurements (whose values span 0.6 eV), and the barrier for holes is 1.87 eV above the median of 6 series of measurements (whose values span 1.0 eV). Nitrogen moves the valence edge, and this design may miss by another amount.", "this_stack": {"electron_barrier_ev": null, "hole_barrier_ev": null, "r2scan_gap_at_one_k_point_ev": 0.326}, "mean_of_all_stacks": {"electron_barrier_ev": null, "hole_barrier_ev": null, "percent_with_a_gap": 70.0}, "partly_crystallised": false, "strongest_bragg_peak_of_the_cations": 0.227, "mean_atom_of_the_channel_faces": {"bonds_to_insulator_anions": 1.938, "bonds_to_insulator_cations": 0.375, "bonds_along_the_face": 0.0, "share_with_under_four_bonds": 0.062}, "largest_force_left_ev_angstrom": 0.116, "quench_ps": 14.1, "structure_from_learned_potential": {"lattice_angstrom": [[10.88, 0.0, 0.0], [0.0, 10.88, 0.0], [0.0, 0.0, 31.117]], "sites_fractional": [["Si", 0.9713, 0.9708, 0.4468], ["Si", 0.2626, 0.2816, 0.4353], ["Si", 0.9474, 0.5075, 0.4499], ["Si", 0.2567, 0.7554, 0.4402], ["Si", 0.4819, 0.9662, 0.4327], ["Si", 0.7744, 0.2701, 0.4401], ["Si", 0.4755, 0.498, 0.4414], ["Si", 0.7651, 0.7744, 0.4341], ["Si", 0.1061, 0.3918, 0.4007], ["Si", 0.3698, 0.1248, 0.3955], ["Si", 0.1178, 0.8744, 0.3986], ["Si", 0.3683, 0.6242, 0.3936], ["Si", 0.6238, 0.3805, 0.3988], ["Si", 0.8815, 0.1246, 0.3978], ["Si", 0.6234, 0.8716, 0.3886], ["Si", 0.869, 0.627, 0.3923], ["Si", 0.0032, 0.2512, 0.3527], ["Si", 0.2443, 0.9982, 0.3518], ["Si", 0.0016, 0.7492, 0.3509], ["Si", 0.2427, 0.4972, 0.3515], ["Si", 0.5018, 0.2512, 0.3525], ["Si", 0.7535, 0.0054, 0.3504], ["Si", 0.4965, 0.7439, 0.3485], ["Si", 0.7452, 0.4986, 0.3504], ["Si", 0.125, 0.125, 0.3059], ["Si", 0.375, 0.375, 0.3059], ["Si", 0.125, 0.625, 0.3059], ["Si", 0.375, 0.875, 0.3059], ["Si", 0.625, 0.125, 0.3059], ["Si", 0.875, 0.375, 0.3059], ["Si", 0.625, 0.625, 0.3059], ["Si", 0.875, 0.875, 0.3059], ["Si", 0.0, 0.0, 0.2622], ["Si", 0.25, 0.25, 0.2622], ["Si", 0.0, 0.5, 0.2622], ["Si", 0.25, 0.75, 0.2622], ["Si", 0.5, 0.0, 0.2622], ["Si", 0.75, 0.25, 0.2622], ["Si", 0.5, 0.5, 0.2622], ["Si", 0.75, 0.75, 0.2622], ["Si", 0.125, 0.375, 0.2185], ["Si", 0.375, 0.125, 0.2185], ["Si", 0.125, 0.875, 0.2185], ["Si", 0.375, 0.625, 0.2185], ["Si", 0.625, 0.375, 0.2185], ["Si", 0.875, 0.125, 0.2185], ["Si", 0.625, 0.875, 0.2185], ["Si", 0.875, 0.625, 0.2185], ["Si", 0.0, 0.25, 0.1748], ["Si", 0.25, 0.0, 0.1748], ["Si", 0.0, 0.75, 0.1748], ["Si", 0.25, 0.5, 0.1748], ["Si", 0.5, 0.25, 0.1748], ["Si", 0.75, 0.0, 0.1748], ["Si", 0.5, 0.75, 0.1748], ["Si", 0.75, 0.5, 0.1748], ["Si", 0.125, 0.125, 0.1311], ["Si", 0.375, 0.375, 0.1311], ["Si", 0.125, 0.625, 0.1311], ["Si", 0.375, 0.875, 0.1311], ["Si", 0.625, 0.125, 0.1311], ["Si", 0.875, 0.375, 0.1311], ["Si", 0.625, 0.625, 0.1311], ["Si", 0.875, 0.875, 0.1311], ["Si", 0.995, 0.009, 0.0853], ["Si", 0.2373, 0.2585, 0.0893], ["Si", 0.996, 0.5095, 0.087], ["Si", 0.2438, 0.7515, 0.0877], ["Si", 0.5107, 0.9918, 0.09], ["Si", 0.7574, 0.241, 0.0888], ["Si", 0.4996, 0.5045, 0.0883], ["Si", 0.7463, 0.7522, 0.0852], ["Si", 0.109, 0.3822, 0.0418], ["Si", 0.3778, 0.1263, 0.0581], ["Si", 0.1155, 0.8744, 0.0443], ["Si", 0.3766, 0.6368, 0.044], ["Si", 0.6331, 0.372, 0.0518], ["Si", 0.8744, 0.1355, 0.0364], ["Si", 0.6234, 0.8761, 0.0384], ["Si", 0.8761, 0.6332, 0.0409], ["Si", 0.9597, 0.3043, 0.9897], ["Si", 0.2716, 0.9935, 0.0158], ["Si", 0.9758, 0.7815, 0.9938], ["Si", 0.2847, 0.4692, 0.0126], ["Si", 0.4799, 0.2661, 0.0164], ["Si", 0.7663, 0.9857, 0.9942], ["Si", 0.4669, 0.7774, 0.9937], ["Si", 0.7526, 0.4877, 0.0055], ["O", 0.1241, 0.3286, 0.8506], ["O", 0.9506, 0.4828, 0.6982], ["N", 0.1335, 0.0723, 0.5738], ["O", 0.9037, 0.6239, 0.6003], ["Al", 0.6279, 0.0289, 0.6688], ["Al", 0.8208, 0.9191, 0.9162], ["Si", 0.1749, 0.1802, 0.9403], ["N", 0.3126, 0.1339, 0.835], ["Al", 0.8084, 0.4586, 0.9127], ["Si", 0.5712, 0.3815, 0.5648], ["O", 0.8551, 0.2685, 0.6867], ["Si", 0.9027, 0.1269, 0.6912], ["O", 0.2833, 0.5573, 0.9109], ["O", 0.7396, 0.3238, 0.8847], ["N", 0.3409, 0.0742, 0.7446], ["Al", 0.3316, 0.5192, 0.5713], ["N", 0.3716, 0.7974, 0.7689], ["O", 0.4068, 0.6549, 0.8551], ["Al", 0.2931, 0.9727, 0.9294], ["O", 0.6656, 0.2725, 0.5532], ["N", 0.8706, 0.8799, 0.9736], ["O", 0.0399, 0.0278, 0.4923], ["Al", 0.0604, 0.5399, 0.733], ["Al", 0.6765, 0.9257, 0.828], ["Si", 0.9612, 0.7634, 0.5987], ["Al", 0.4633, 0.3991, 0.7951], ["O", 0.4776, 0.1906, 0.5063], ["Al", 0.7635, 0.5495, 0.5986], ["O", 0.1251, 0.6884, 0.7258], ["O", 0.804, 0.8973, 0.788], ["Al", 0.8689, 0.7378, 0.5083], ["O", 0.5496, 0.1701, 0.6875], ["O", 0.5215, 0.9815, 0.8164], ["O", 0.0902, 0.6675, 0.8695], ["O", 0.2304, 0.8296, 0.908], ["Si", 0.9133, 0.3885, 0.6598], ["O", 0.0666, 0.07, 0.8109], ["O", 0.2749, 0.4024, 0.6113], ["O", 0.7272, 0.1808, 0.4774], ["N", 0.4982, 0.4462, 0.9012], ["Si", 0.1335, 0.4693, 0.61], ["N", 0.5485, 0.9702, 0.4811], ["Al", 0.4736, 0.6977, 0.8026], ["N", 0.7168, 0.5877, 0.898], ["Al", 0.3797, 0.2782, 0.6221], ["O", 0.6551, 0.6142, 0.6335], ["O", 0.8654, 0.3808, 0.4588], ["N", 0.0347, 0.3512, 0.6248], ["O", 0.7205, 0.6877, 0.475], ["N", 0.328, 0.4178, 0.831], ["O", 0.8875, 0.2486, 0.8017], ["N", 0.9771, 0.8935, 0.8795], ["Al", 0.452, 0.9641, 0.764], ["O", 0.7925, 0.4112, 0.629], ["O", 0.0491, 0.514, 0.793], ["Al", 0.4526, 0.7883, 0.6], ["O", 0.2817, 0.2707, 0.9168], ["N", 0.0085, 0.7978, 0.5466], ["Si", 0.3896, 0.3041, 0.5031], ["Al", 0.582, 0.5897, 0.9314], ["O", 0.7203, 0.0723, 0.8472], ["O", 0.5567, 0.6728, 0.7063], ["N", 0.8476, 0.406, 0.9702], ["N", 0.0381, 0.7946, 0.646], ["O", 0.7948, 0.7826, 0.6947], ["N", 0.4244, 0.3998, 0.5436], ["Al", 0.6581, 0.742, 0.6672], ["Al", 0.1725, 0.4026, 0.7943], ["O", 0.977, 0.1135, 0.7363], ["O", 0.3609, 0.8928, 0.9862], ["Al", 0.0138, 0.3144, 0.89], ["O", 0.6259, 0.4281, 0.693], ["O", 0.3267, 0.8891, 0.6003], ["O", 0.0862, 0.8274, 0.7957], ["Al", 0.6111, 0.6596, 0.5183], ["Al", 0.0307, 0.1816, 0.6061], ["O", 0.4891, 0.7762, 0.542], ["N", 0.053, 0.2715, 0.9465], ["N", 0.4761, 0.7187, 0.9434], ["Al", 0.8035, 0.2027, 0.8475], ["O", 0.3155, 0.7747, 0.679], ["Si", 0.0782, 0.7823, 0.9008], ["Al", 0.6134, 0.1047, 0.5056], ["Al", 0.3445, 0.7086, 0.9083], ["Si", 0.0012, 0.1787, 0.7809], ["O", 0.9374, 0.1714, 0.8791], ["O", 0.3682, 0.8604, 0.4529], ["N", 0.5692, 0.9189, 0.7224], ["O", 0.2423, 0.2306, 0.4917], ["O", 0.3626, 0.1339, 0.5998], ["O", 0.6786, 0.0268, 0.5533], ["Al", 0.9891, 0.5724, 0.842], ["N", 0.7146, 0.0293, 0.9446], ["O", 0.4951, 0.5518, 0.7782], ["O", 0.3175, 0.2768, 0.676], ["Al", 0.5217, 0.509, 0.7231], ["Al", 0.1756, 0.091, 0.5138], ["Si", 0.5913, 0.3377, 0.8724], ["N", 0.9673, 0.5976, 0.4933], ["O", 0.1632, 0.5463, 0.6572], ["Al", 0.5708, 0.0929, 0.9294], ["Al", 0.518, 0.5232, 0.6419], ["N", 0.384, 0.371, 0.9906], ["O", 0.5934, 0.3511, 0.8215], ["Al", 0.1005, 0.6588, 0.5231], ["N", 0.5308, 0.3644, 0.6186], ["O", 0.1608, 0.073, 0.9015], ["Al", 0.7281, 0.6951, 0.8554], ["N", 0.3715, 0.3819, 0.4562], ["Al", 0.4325, 0.3106, 0.9357], ["O", 0.0471, 0.735, 0.9496], ["Al", 0.1689, 0.7162, 0.6689], ["Al", 0.4116, 0.2026, 0.7156], ["Al", 0.705, 0.8819, 0.5808], ["O", 0.1346, 0.2515, 0.7737], ["N", 0.1669, 0.5596, 0.5666], ["N", 0.5191, 0.2099, 0.8895], ["N", 0.8685, 0.8627, 0.4642], ["O", 0.6499, 0.5147, 0.5565], ["Al", 0.2028, 0.7812, 0.763], ["O", 0.618, 0.7534, 0.8175], ["Si", 0.2846, 0.0189, 0.5818], ["Al", 0.2736, 0.2729, 0.8591], ["O", 0.4036, 0.5163, 0.6839], ["Al", 0.4254, 0.8903, 0.5076], ["O", 0.307, 0.994, 0.5276], ["O", 0.5196, 0.198, 0.9703], ["O", 0.9428, 0.4574, 0.8808], ["O", 0.6364, 0.5515, 0.982], ["Al", 0.2687, 0.4327, 0.686], ["N", 0.2387, 0.0804, 0.973], ["O", 0.5108, 0.5758, 0.484], ["O", 0.6979, 0.1528, 0.6318], ["Al", 0.7481, 0.1552, 0.5788], ["O", 0.9996, 0.0973, 0.6535], ["O", 0.44, 0.3385, 0.7461], ["N", 0.8633, 0.8953, 0.6027], ["O", 0.4246, 0.6202, 0.6042], ["Al", 0.9392, 0.8325, 0.8167], ["O", 0.7318, 0.8473, 0.8764], ["O", 0.9078, 0.1343, 0.5709], ["Al", 0.9809, 0.9745, 0.5598], ["Al", 0.2357, 0.1178, 0.7855], ["O", 0.8745, 0.6819, 0.8285], ["N", 0.7988, 0.0114, 0.6934], ["Al", 0.0377, 0.0475, 0.8662], ["Si", 0.3721, 0.5115, 0.8725], ["O", 0.2187, 0.7085, 0.4877], ["Al", 0.443, 0.7884, 0.7114], ["Al", 0.7408, 0.898, 0.7331], ["O", 0.7325, 0.7459, 0.5488], ["O", 0.1992, 0.4511, 0.7378], ["Al", 0.6459, 0.2961, 0.6593], ["Al", 0.4543, 0.082, 0.8549], ["O", 0.4402, 0.9988, 0.9072], ["Al", 0.8977, 0.8899, 0.6612], ["N", 0.5945, 0.8659, 0.6294]]}, "structure_after_r2scan": {"lattice_angstrom": [[10.88, 0.0, 0.0], [0.0, 10.88, 0.0], [0.0, 0.0, 31.117]], "sites_fractional": [["Si", 0.9749, 0.97, 0.4437], ["Si", 0.2644, 0.279, 0.4329], ["Si", 0.9519, 0.5043, 0.4457], ["Si", 0.2587, 0.754, 0.4369], ["Si", 0.4816, 0.9669, 0.429], ["Si", 0.7764, 0.2691, 0.4368], ["Si", 0.4781, 0.4953, 0.4376], ["Si", 0.7671, 0.7734, 0.4306], ["Si", 0.1075, 0.3897, 0.3998], ["Si", 0.3686, 0.1238, 0.3936], ["Si", 0.1186, 0.8726, 0.3968], ["Si", 0.3688, 0.6219, 0.3914], ["Si", 0.6252, 0.379, 0.397], ["Si", 0.8834, 0.1237, 0.396], ["Si", 0.6238, 0.8713, 0.3867], ["Si", 0.8701, 0.6258, 0.3899], ["Si", 0.0036, 0.251, 0.3513], ["Si", 0.2443, 0.9966, 0.3505], ["Si", 0.0013, 0.7488, 0.3494], ["Si", 0.2422, 0.4957, 0.3503], ["Si", 0.5018, 0.2511, 0.3514], ["Si", 0.7543, 0.0054, 0.3493], ["Si", 0.4963, 0.7436, 0.3473], ["Si", 0.7453, 0.4979, 0.349], ["Si", 0.125, 0.125, 0.3059], ["Si", 0.375, 0.375, 0.3059], ["Si", 0.125, 0.625, 0.3059], ["Si", 0.375, 0.875, 0.3059], ["Si", 0.625, 0.125, 0.3059], ["Si", 0.875, 0.375, 0.3059], ["Si", 0.625, 0.625, 0.3059], ["Si", 0.875, 0.875, 0.3059], ["Si", 0.0, 0.0, 0.2622], ["Si", 0.25, 0.25, 0.2622], ["Si", 0.0, 0.5, 0.2622], ["Si", 0.25, 0.75, 0.2622], ["Si", 0.5, 0.0, 0.2622], ["Si", 0.75, 0.25, 0.2622], ["Si", 0.5, 0.5, 0.2622], ["Si", 0.75, 0.75, 0.2622], ["Si", 0.125, 0.375, 0.2185], ["Si", 0.375, 0.125, 0.2185], ["Si", 0.125, 0.875, 0.2185], ["Si", 0.375, 0.625, 0.2185], ["Si", 0.625, 0.375, 0.2185], ["Si", 0.875, 0.125, 0.2185], ["Si", 0.625, 0.875, 0.2185], ["Si", 0.875, 0.625, 0.2185], ["Si", 0.0, 0.25, 0.1748], ["Si", 0.25, 0.0, 0.1748], ["Si", 0.0, 0.75, 0.1748], ["Si", 0.25, 0.5, 0.1748], ["Si", 0.5, 0.25, 0.1748], ["Si", 0.75, 0.0, 0.1748], ["Si", 0.5, 0.75, 0.1748], ["Si", 0.75, 0.5, 0.1748], ["Si", 0.125, 0.125, 0.1311], ["Si", 0.375, 0.375, 0.1311], ["Si", 0.125, 0.625, 0.1311], ["Si", 0.375, 0.875, 0.1311], ["Si", 0.625, 0.125, 0.1311], ["Si", 0.875, 0.375, 0.1311], ["Si", 0.625, 0.625, 0.1311], ["Si", 0.875, 0.875, 0.1311], ["Si", 0.9972, 0.0069, 0.0845], ["Si", 0.2418, 0.2543, 0.0889], ["Si", 0.9981, 0.5078, 0.0864], ["Si", 0.2462, 0.7497, 0.0872], ["Si", 0.5136, 0.9894, 0.0893], ["Si", 0.759, 0.2394, 0.0882], ["Si", 0.5024, 0.5014, 0.0877], ["Si", 0.7492, 0.7505, 0.084], ["Si", 0.1137, 0.3788, 0.0415], ["Si", 0.3818, 0.1232, 0.0565], ["Si", 0.119, 0.8724, 0.0428], ["Si", 0.3808, 0.6365, 0.0427], ["Si", 0.6364, 0.3706, 0.0501], ["Si", 0.878, 0.134, 0.0345], ["Si", 0.6277, 0.8756, 0.036], ["Si", 0.8797, 0.6315, 0.0386], ["Si", 0.9698, 0.3013, 0.9881], ["Si", 0.276, 0.99, 0.014], ["Si", 0.9818, 0.7799, 0.9909], ["Si", 0.2907, 0.466, 0.0127], ["Si", 0.4842, 0.2636, 0.0145], ["Si", 0.7726, 0.9845, 0.9909], ["Si", 0.4723, 0.774, 0.9915], ["Si", 0.76, 0.4822, 0.0031], ["O", 0.1346, 0.3242, 0.8487], ["O", 0.9559, 0.4715, 0.6952], ["N", 0.1393, 0.0662, 0.571], ["O", 0.9089, 0.6196, 0.5944], ["Al", 0.6319, 0.0275, 0.6652], ["Al", 0.8283, 0.9186, 0.9129], ["Si", 0.1853, 0.1776, 0.9385], ["N", 0.3247, 0.1316, 0.8306], ["Al", 0.8165, 0.4588, 0.9113], ["Si", 0.576, 0.3796, 0.5611], ["O", 0.8502, 0.2637, 0.6809], ["Si", 0.9049, 0.1244, 0.688], ["O", 0.2884, 0.5532, 0.9076], ["O", 0.7488, 0.3242, 0.8817], ["N", 0.3499, 0.0722, 0.7415], ["Al", 0.3373, 0.5153, 0.5679], ["N", 0.3839, 0.7985, 0.768], ["O", 0.4159, 0.6503, 0.8526], ["Al", 0.3027, 0.9683, 0.928], ["O", 0.6719, 0.2721, 0.5494], ["N", 0.8775, 0.8791, 0.97], ["O", 0.0452, 0.0239, 0.4896], ["Al", 0.0567, 0.5276, 0.7339], ["Al", 0.6914, 0.9258, 0.8244], ["Si", 0.9646, 0.7596, 0.5941], ["Al", 0.4714, 0.3989, 0.7926], ["O", 0.4825, 0.1863, 0.5028], ["Al", 0.7683, 0.5477, 0.594], ["O", 0.111, 0.6744, 0.7238], ["O", 0.8148, 0.8937, 0.7828], ["Al", 0.8742, 0.7343, 0.5039], ["O", 0.5551, 0.1706, 0.684], ["O", 0.5373, 0.984, 0.8133], ["O", 0.0999, 0.6695, 0.8651], ["O", 0.2387, 0.8278, 0.9048], ["Si", 0.9162, 0.3834, 0.6555], ["O", 0.071, 0.0687, 0.808], ["O", 0.2776, 0.3908, 0.6046], ["O", 0.7299, 0.1776, 0.4736], ["N", 0.5057, 0.4433, 0.8981], ["Si", 0.1394, 0.4621, 0.6059], ["N", 0.5522, 0.9657, 0.4767], ["Al", 0.4821, 0.6967, 0.8008], ["N", 0.7244, 0.5849, 0.8926], ["Al", 0.3841, 0.2736, 0.6201], ["O", 0.6607, 0.6141, 0.6282], ["O", 0.8658, 0.3806, 0.4552], ["N", 0.0369, 0.3467, 0.6202], ["O", 0.7255, 0.6838, 0.471], ["N", 0.3356, 0.4141, 0.8282], ["O", 0.898, 0.2549, 0.7997], ["N", 0.9876, 0.8924, 0.8749], ["Al", 0.4618, 0.963, 0.7624], ["O", 0.7964, 0.4097, 0.6246], ["O", 0.0509, 0.5039, 0.7924], ["Al", 0.4608, 0.784, 0.5946], ["O", 0.2936, 0.2669, 0.9145], ["N", 0.0133, 0.7949, 0.5423], ["Si", 0.3957, 0.3005, 0.4998], ["Al", 0.5912, 0.5894, 0.9273], ["O", 0.7423, 0.0706, 0.8417], ["O", 0.5484, 0.6699, 0.6973], ["N", 0.8577, 0.4022, 0.9679], ["N", 0.0381, 0.7889, 0.6418], ["O", 0.7949, 0.7792, 0.6897], ["N", 0.4321, 0.4004, 0.5385], ["Al", 0.6584, 0.7417, 0.6621], ["Al", 0.1784, 0.3973, 0.7941], ["O", 0.9774, 0.1201, 0.7335], ["O", 0.3643, 0.8883, 0.9833], ["Al", 0.0259, 0.3159, 0.8892], ["O", 0.6268, 0.4317, 0.6869], ["O", 0.332, 0.8821, 0.5994], ["O", 0.0995, 0.8337, 0.785], ["Al", 0.6169, 0.6554, 0.514], ["Al", 0.0349, 0.1766, 0.6028], ["O", 0.4933, 0.7717, 0.5374], ["N", 0.0652, 0.2707, 0.9449], ["N", 0.4828, 0.7152, 0.9408], ["Al", 0.8169, 0.2047, 0.8458], ["O", 0.2883, 0.7809, 0.6918], ["Si", 0.0862, 0.7823, 0.8975], ["Al", 0.6175, 0.0992, 0.5015], ["Al", 0.3501, 0.7044, 0.9061], ["Si", 0.0078, 0.1796, 0.7787], ["O", 0.9492, 0.174, 0.8772], ["O", 0.3679, 0.8617, 0.449], ["N", 0.574, 0.9165, 0.7176], ["O", 0.2472, 0.2257, 0.489], ["O", 0.3683, 0.1281, 0.5979], ["O", 0.6849, 0.0238, 0.5486], ["Al", 0.9955, 0.5716, 0.8405], ["N", 0.7218, 0.0283, 0.9409], ["O", 0.5006, 0.5517, 0.774], ["O", 0.3202, 0.2746, 0.6737], ["Al", 0.5193, 0.5004, 0.7199], ["Al", 0.1821, 0.0854, 0.5113], ["Si", 0.6005, 0.3361, 0.8697], ["N", 0.9731, 0.5959, 0.4888], ["O", 0.1692, 0.5382, 0.6531], ["Al", 0.5769, 0.0922, 0.9277], ["Al", 0.5256, 0.5218, 0.6403], ["N", 0.3887, 0.3695, 0.9886], ["O", 0.6018, 0.3528, 0.8188], ["Al", 0.1051, 0.6542, 0.5197], ["N", 0.534, 0.3623, 0.6146], ["O", 0.1721, 0.0751, 0.8979], ["Al", 0.7394, 0.6952, 0.8511], ["N", 0.3768, 0.3763, 0.4523], ["Al", 0.4412, 0.3117, 0.9342], ["O", 0.0533, 0.734, 0.946], ["Al", 0.1552, 0.7034, 0.6688], ["Al", 0.4181, 0.2017, 0.7132], ["Al", 0.7103, 0.8798, 0.5762], ["O", 0.1435, 0.2475, 0.771], ["N", 0.1717, 0.5543, 0.5628], ["N", 0.5307, 0.207, 0.886], ["N", 0.8714, 0.8615, 0.46], ["O", 0.6555, 0.5124, 0.5518], ["Al", 0.2153, 0.7821, 0.7501], ["O", 0.6288, 0.7516, 0.8131], ["Si", 0.2899, 0.0127, 0.5802], ["Al", 0.2836, 0.2664, 0.8573], ["O", 0.4027, 0.5104, 0.6802], ["Al", 0.4296, 0.8861, 0.5035], ["O", 0.3131, 0.9879, 0.5258], ["O", 0.5256, 0.1985, 0.9678], ["O", 0.9529, 0.4576, 0.8795], ["O", 0.6479, 0.5387, 0.9756], ["Al", 0.2689, 0.4284, 0.6853], ["N", 0.2444, 0.0745, 0.9704], ["O", 0.5151, 0.5756, 0.4793], ["O", 0.6992, 0.1492, 0.627], ["Al", 0.7529, 0.1528, 0.5744], ["O", 0.0035, 0.0966, 0.6507], ["O", 0.4515, 0.3406, 0.7424], ["N", 0.868, 0.8924, 0.5983], ["O", 0.4289, 0.6181, 0.6014], ["Al", 0.9569, 0.8317, 0.8103], ["O", 0.742, 0.8464, 0.8725], ["O", 0.9133, 0.13, 0.5668], ["Al", 0.9857, 0.9708, 0.5555], ["Al", 0.2419, 0.111, 0.7827], ["O", 0.8864, 0.6829, 0.8238], ["N", 0.8033, 0.0077, 0.689], ["Al", 0.0465, 0.0482, 0.8642], ["Si", 0.3794, 0.5072, 0.87], ["O", 0.2243, 0.7064, 0.4847], ["Al", 0.4449, 0.7881, 0.7108], ["Al", 0.7457, 0.894, 0.7292], ["O", 0.737, 0.7441, 0.5443], ["O", 0.2013, 0.4468, 0.7366], ["Al", 0.6524, 0.2943, 0.655], ["Al", 0.4641, 0.0789, 0.8526], ["O", 0.448, 0.9973, 0.9047], ["Al", 0.8993, 0.8848, 0.6571], ["N", 0.5982, 0.8644, 0.6239]]}, "definitions": "The barrier for holes is the channel's valence edge less the insulator's, and that for electrons is the insulator's conduction edge less the channel's. By our own rule, the glass's valence edge passes over one filled level for every 20 anions, which in oxides usually puts it 0.2 to 0.7 eV under the highest, and with nitrogen can put it further. Its conduction edge passes over up to as many empty levels that are spread over fewer than ten atoms.", "run_times": ["r²SCAN and HSE06 on the channel's crystal in our DFT code (8 atoms): 26 s on 16 vCPUs (Intel Xeon).", "melt, quench and vibrations of the glass with PET-MAD, 6 runs (127 atoms): 1,505 to 2,962 s each on 4 vCPUs (AMD EPYC, Intel Xeon).", "r²SCAN relaxation of the glass in our DFT code, 6 runs (127 atoms): 155 to 329 s each on 16 vCPUs (Intel Xeon).", "levels of the glass in our DFT code, once with HSE06 and twice with dielectric-dependent PBE0, 6 runs (127 atoms): 204 to 456 s each on 16 vCPUs (Intel Xeon).", "melt and quench of the insulator on the channel with PET-MAD, 10 runs (245 atoms): 683 to 1,136 s each on 16 vCPUs (AMD EPYC, Intel Xeon).", "r²SCAN relaxation of the stack in our DFT code, 10 runs (245 atoms): 133 to 313 s each on 16 vCPUs (Intel Xeon)."]}